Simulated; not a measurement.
{"material": "amorphous Si₆₀Al₂₅B₁₅ oxynitride with 42% N", "family": "silicate glasses and oxynitrides", "design": {"base": "Si", "second": "Al", "second_percent": 25, "third": "B", "third_percent": 15, "fourth": null, "fourth_percent": 0, "nitrogen": 42}, "nominal_atomic_percent": {"Al": 10.05, "B": 6.03, "N": 25.12, "O": 34.68, "Si": 24.12}, "method": "One cell of this glass, which learned potentials quenched from the melt and DFT then relaxed. One cell's values scatter about the glass's. Springs kept the hot anions from pairing. So fast a quench leaves more disorder than a real glass has, and the composition may really crystallise or unmix. VASP then calculated the cells in r²SCAN+rVV10 at one k-point, without spin. A learned potential proposes how the ions follow a strain or a field, and directions in which it slides are pinned. That can leave one cell's modulus a fifth too high. The moduli are Voigt's averages, an upper bound. Neighbours are counted within 1.32 times the cation's usual distance to its three nearest anions, and their means are over the cations. The mean bond length averages each kind of bond's median. The formation energy is from the elements' crystals and molecules, with no correction. The electrons' responses are plain r²SCAN's. The spectrum is of independent electrons on a finer mesh, with the empty bands raised by HSE06's shift. Tauc's line is fitted where α is 30,000 to 200,000 per cm, and no gap is given where it ends well below the cells' lowest transitions. The index is at 633 nm, from ε∞ in a finite field, with that spectrum's dispersion.", "check_against_measurements": {"summary": "Against measurements on dense films and bulk glasses of oxides and oxynitrides, this method's mean error, and its root-mean-square error in a change, were: density 1% low and 5% (45 cases); Young's modulus 18% low and 21% (29 cases); index 1% high and 3% (34 cases); dielectric constant κ 3% low and 37% (76 cases); Tauc gap 13% low and 23% (31 cases, and 1 with no value). Over amorphous materials of all sorts, they were 1% high and 2% for 50 bond lengths, and 1% high and 13% for 53 coordination numbers. No formation energy or thermal conductivity was compared.", "properties": {"density": {"bar": "met", "least_change_taken_as_resolved": "12%"}, "Young's modulus": {"bar": "missed, with an error in a change of 21% (23% among films), against a bar of 11% and 64% for predicting no change", "least_change_taken_as_resolved": "26%"}, "refractive index": {"bar": "missed, with an error in a change of 4.1% among films, against a bar of 3.5% and 19% for predicting no change", "least_change_taken_as_resolved": "7%"}, "dielectric constant κ": {"bar": "missed, with an error in a change of 37% (45% among films), against a bar of 15% and 90% for predicting no change", "least_change_taken_as_resolved": "45%"}, "Tauc gap": {"bar": "missed, with an error in a change of 23%, against a bar of 9% and 39% for predicting no change", "least_change_taken_as_resolved": "26%"}, "mean bond length": {"bar": "missed, with an error in a change of 2.7% among films, against a bar of 2% and 22% for predicting no change", "least_change_taken_as_resolved": "4%"}, "mean coordination number": {"bar": "missed, with an error in a change of 13% (15% among films), against a bar of 10% and 69% for predicting no change", "least_change_taken_as_resolved": "17%"}}}, "caution": "Some of these results are doubtful; see the notes after them.", "atoms_in_the_cell": {"Al": 10, "B": 6, "N": 26, "O": 35, "Si": 25}, "density_g_per_cm3": 2.517, "youngs_modulus_gpa": 102.306, "mean_coordination": 3.805, "mean_bond_length_angstrom": 1.685, "formation_energy_ev_per_atom": -2.05, "static_dielectric_constant": 5.722, "refractive_index": 1.698, "tauc_gap_ev": 5.547, "bulk_modulus_gpa": 73.563, "shear_modulus_gpa": 40.335, "electronic_dielectric_constant": 2.827, "hse06_gap_between_levels_at_gamma_ev": 4.5, "failures": [], "structure_from_the_learned_potential": {"cubic_cell_side_angstrom": 10.899, "positions_angstrom": {"Al": [[4.521, 1.317, 10.615], [1.808, 7.273, 6.107], [4.274, 10.538, 7.622], [8.932, 8.166, 10.489], [6.345, 8.386, 1.064], [7.044, 8.842, 3.751], [9.426, 10.805, 7.867], [2.184, 2.884, 5.861], [2.334, 8.712, 3.375], [0.294, 7.673, 0.876]], "B": [[8.67, 7.146, 2.272], [1.985, 4.948, 7.421], [6.037, 3.94, 10.611], [0.778, 1.832, 1.124], [5.173, 7.07, 4.557], [7.628, 0.175, 2.288]], "N": [[5.979, 2.61, 0.385], [1.176, 7.811, 7.728], [1.688, 2.859, 1.74], [9.42, 6.752, 3.453], [10.249, 2.095, 0.902], [2.761, 8.38, 5.105], [6.457, 10.269, 2.623], [6.37, 4.192, 9.251], [2.226, 3.417, 7.783], [5.607, 8.32, 4.763], [8.293, 2.429, 9.842], [9.562, 7.28, 8.962], [8.69, 9.094, 4.731], [2.667, 5.625, 6.42], [10.078, 0.357, 9.554], [3.488, 2.872, 10.273], [0.762, 5.31, 8.111], [3.769, 9.779, 3.275], [4.65, 5.895, 4.389], [7.398, 7.701, 2.359], [5.349, 4.84, 6.935], [7.274, 8.893, 10.471], [7.927, 3.279, 2.235], [5.952, 4.965, 0.706], [1.068, 7.801, 2.493], [8.728, 0.622, 3.147]], "O": [[8.816, 6.804, 6.331], [1.542, 1.304, 6.055], [4.657, 10.549, 5.907], [7.423, 2.804, 7.317], [6.928, 6.672, 8.204], [10.638, 2.768, 8.95], [10.384, 2.75, 3.37], [6.248, 0.528, 9.842], [7.821, 0.641, 0.993], [5.242, 3.706, 2.93], [0.196, 10.221, 7.279], [0.651, 5.193, 2.783], [4.744, 2.392, 7.528], [6.162, 2.691, 5.245], [1.452, 9.755, 9.648], [9.583, 0.609, 6.042], [0.241, 7.091, 5.058], [1.194, 0.609, 0.605], [5.339, 9.495, 8.492], [1.422, 3.653, 4.582], [2.696, 9.974, 7.351], [0.923, 6.966, 10.352], [3.7, 0.85, 8.947], [4.839, 7.498, 0.889], [8.777, 4.823, 8.214], [9.411, 7.094, 1.03], [4.606, 6.088, 9.534], [4.618, 1.321, 3.528], [3.287, 5.194, 0.863], [7.88, 10.162, 8.106], [0.152, 10.489, 4.466], [3.817, 3.427, 5.196], [1.245, 4.187, 10.447], [10.401, 9.216, 0.312], [4.381, 0.288, 1.054]], "Si": [[9.2, 2.262, 2.364], [1.476, 9.384, 8.085], [7.17, 1.546, 10.746], [0.359, 6.854, 8.842], [9.387, 7.515, 4.992], [9.861, 1.926, 10.14], [0.316, 10.479, 10.526], [4.984, 2.723, 4.154], [2.535, 3.795, 0.464], [8.521, 6.438, 7.913], [6.423, 3.698, 1.822], [5.733, 5.583, 8.468], [5.948, 3.195, 6.769], [6.715, 9.858, 9.201], [7.843, 3.581, 8.675], [0.371, 0.283, 5.919], [4.173, 9.348, 4.933], [4.788, 10.889, 2.571], [3.514, 2.489, 8.625], [0.881, 3.861, 8.938], [9.364, 10.621, 4.457], [0.227, 6.627, 3.385], [4.63, 6.01, 0.328], [0.837, 3.607, 3.107], [4.143, 5.109, 5.728]]}}, "structure_relaxed_by_dft": {"cubic_cell_side_angstrom": 10.896, "positions_angstrom": {"Al": [[4.525, 1.308, 10.6], [1.813, 7.277, 6.105], [4.277, 10.531, 7.62], [8.924, 8.163, 10.497], [6.335, 8.405, 1.086], [7.04, 8.827, 3.767], [9.424, 10.804, 7.868], [2.188, 2.871, 5.87], [2.341, 8.703, 3.367], [0.296, 7.661, 0.877]], "B": [[8.661, 7.141, 2.284], [1.975, 4.963, 7.409], [6.04, 3.951, 10.593], [0.774, 1.84, 1.137], [5.167, 7.063, 4.549], [7.62, 0.175, 2.285]], "N": [[5.982, 2.621, 0.377], [1.179, 7.803, 7.729], [1.693, 2.864, 1.752], [9.419, 6.753, 3.464], [10.244, 2.114, 0.901], [2.752, 8.396, 5.103], [6.458, 10.248, 2.612], [6.373, 4.196, 9.239], [2.232, 3.407, 7.778], [5.604, 8.312, 4.78], [8.291, 2.429, 9.831], [9.558, 7.288, 8.967], [8.689, 9.09, 4.737], [2.666, 5.631, 6.412], [10.073, 0.355, 9.552], [3.493, 2.863, 10.273], [0.756, 5.303, 8.111], [3.77, 9.776, 3.272], [4.628, 5.894, 4.364], [7.391, 7.693, 2.371], [5.343, 4.846, 6.926], [7.266, 8.892, 10.482], [7.91, 3.28, 2.258], [5.957, 4.973, 0.698], [1.065, 7.799, 2.498], [8.718, 0.624, 3.143]], "O": [[8.823, 6.8, 6.338], [1.542, 1.292, 6.054], [4.654, 10.56, 5.902], [7.434, 2.816, 7.299], [6.925, 6.68, 8.207], [10.642, 2.759, 8.942], [10.387, 2.74, 3.369], [6.246, 0.527, 9.828], [7.811, 0.652, 0.992], [5.217, 3.699, 2.917], [0.191, 10.206, 7.275], [0.648, 5.192, 2.798], [4.761, 2.393, 7.528], [6.157, 2.701, 5.23], [1.452, 9.76, 9.643], [9.581, 0.608, 6.042], [0.246, 7.097, 5.064], [1.184, 0.609, 0.618], [5.333, 9.481, 8.491], [1.416, 3.65, 4.601], [2.697, 9.979, 7.349], [0.927, 6.951, 10.353], [3.716, 0.847, 8.934], [4.83, 7.513, 0.895], [8.785, 4.83, 8.219], [9.412, 7.096, 1.038], [4.6, 6.085, 9.529], [4.635, 1.309, 3.522], [3.288, 5.2, 0.859], [7.879, 10.154, 8.102], [0.146, 10.488, 4.447], [3.813, 3.421, 5.196], [1.255, 4.169, 10.444], [10.405, 9.209, 0.313], [4.394, 0.281, 1.042]], "Si": [[9.193, 2.273, 2.362], [1.481, 9.376, 8.083], [7.166, 1.548, 10.735], [0.357, 6.849, 8.846], [9.391, 7.515, 5.003], [9.859, 1.925, 10.135], [0.314, 10.479, 10.524], [4.973, 2.719, 4.147], [2.543, 3.792, 0.474], [8.52, 6.444, 7.92], [6.408, 3.699, 1.816], [5.73, 5.587, 8.459], [5.955, 3.206, 6.759], [6.711, 9.846, 9.2], [7.848, 3.584, 8.667], [0.374, 0.268, 5.911], [4.174, 9.348, 4.931], [4.791, 10.874, 2.562], [3.522, 2.49, 8.622], [0.889, 3.852, 8.932], [9.352, 10.62, 4.453], [0.227, 6.629, 3.39], [4.636, 6.021, 0.329], [0.843, 3.605, 3.12], [4.137, 5.117, 5.716]]}}, "notes_on_the_results": {"known_limit": "Over the 6 cells of amorphous Si₆₀Al₂₅B₁₅ oxynitride with 42% N, 3 of the 36 B atoms have only two neighbours. The learned potential's fast quench often leaves such atoms, so boron's coordination here, and the properties that depend on it, needn't be a real glass's."}, "run_times": ["melt and quench on the learned potential PET-MAD-S 1.6, 6 runs (97 to 102 atoms): 4,579 to 5,098 s each on 4 vCPUs (AMD EPYC).", "r²SCAN+rVV10 relaxation in VASP, 6 runs (97 to 102 atoms): 163 to 452 s each on 16 vCPUs (AMD EPYC, Intel Xeon).", "r²SCAN response to a field in VASP, 4 runs (97 to 102 atoms): 535 to 1,234 s each on 16 vCPUs (AMD EPYC, Intel Xeon).", "r²SCAN+rVV10 force constants in VASP, 4 runs (97 to 102 atoms): 358 to 825 s each on 16 vCPUs (AMD EPYC, Intel Xeon).", "r²SCAN+rVV10 elastic constants in VASP, 6 runs (97 to 102 atoms): 483 to 1,062 s each on 16 vCPUs (AMD EPYC, Intel Xeon).", "HSE06 levels in VASP, 4 runs (97 to 102 atoms): 78 to 110 s each on 16 vCPUs (AMD EPYC, Intel Xeon).", "r²SCAN optical spectrum in VASP, 4 runs (97 to 102 atoms): 280 to 363 s each on 16 vCPUs (AMD EPYC, Intel Xeon)."]}